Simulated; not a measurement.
{"material": "amorphous SiO₂/largely crystalline HfO₂ with an oxide layer of 75% Mg and 25% W", "family": "dipole layers between amorphous silica and largely crystalline hafnia", "design": {"dopant": "Mg", "codopant": "W", "share": 25}, "added_cations_1e14_per_cm2": {"Mg": 5.44, "W": 1.81}, "method": "Learned potentials made this structure. NEP89 quenched the two films, and PET-MAD relaxed them, and then, with every mass set to 25 u, melted the middle of the stack at 5000 K, held it at 3200 K for 4.5 ps, cooled it to 1400 K in 9 ps and then to 100 K, and relaxed it. r²SCAN at 500 eV (PAW, Γ point, dipole correction) then relaxed it for up to 12 steps, towards 0.12 eV/Å. Atoms tagged 0 stayed where the potentials put them, and those tagged 2 moved as one body. The undoped stacks' and crystalline oxides' values were calculated beforehand in the DFT code, with the same PAW files. A threshold shift is the vacuum step of a blank, which is the same stack with a layer of HfO₂, less this stack's.", "check_against_measurements": "This method missed its check: for six elements, differences between mean shifts were 0.32 V off, where 0.25 was allowed and predicting no change gives 0.44. That supports a large change's direction, and not its size. The other quantities are unchecked. No measured shift was compared for W.", "limits": "There is no silicon channel, gate metal or fixed charge, and the layer was put at the interface by hand. The potentials have no explicit long-range electrostatics. PET-MAD's energies favour large dipoles more than r²SCAN's do, so it probably exaggerates differences between layers. The slab's free faces can set its gap. The melt's height is fixed by an assumed volume for each oxide, which the added thickness mostly repeats.", "note": "This is one small glass. Its step scatters from glass to glass by 0.6 to 1.2 V, depending on the layer, so only the mean of many is a prediction. A state's shares are as the DFT code divides it among the atoms, and another division would give other shares.", "zero_of_the_shifts": "The blank only adds HfO₂ to HfO₂, which should shift nothing, yet its vacuum step lies 0.26 ± 0.05 V from that of the stack with no layer, for an unknown cause. So the zero of these shifts is unsure by about that much, and those from the blank were mostly more negative than the measured ones. This layer's mean shift is negative from the blank and positive from the stack with no layer, so the calculation doesn't show which way it moves a threshold.", "threshold_shift_of_all_cells_V": {"mean": -0.252, "standard_error": 0.067, "cells": 127, "mean_from_the_stack_with_no_layer": 0.016}, "r2SCAN": {"vacuum_step_hafnia_less_silica_eV": -1.687, "slab_gap_eV": 2.689, "highest_filled_state_shares": {"Si": 0.04, "O": 0.95, "Hf": 0.0, "Mg": 0.01, "W": 0.0}, "lowest_empty_state_shares": {"Si": 0.01, "O": 0.39, "Hf": 0.07, "Mg": 0.0, "W": 0.53}, "threshold_shift_V": 0.147, "largest_force_left_eV_per_angstrom": 0.094, "dopants": {"Mg": {"effective_coordination_number": 4.23, "oxygen_bond_angstrom": 2.013, "share_of_its_oxygens_on_Si": 0.38, "share_of_its_oxygens_on_Hf": 0.62}, "W": {"effective_coordination_number": 4.35, "oxygen_bond_angstrom": 1.822, "share_of_its_oxygens_on_Si": 0.3, "share_of_its_oxygens_on_Hf": 0.5}}, "Si_O_Si_bridges": 42, "oxygens_on_one_Si": 12, "O_O_bonds": 0}, "structure_from_the_learned_potentials": {"cell_angstrom": [10.5, 10.5, 29.0], "elements": "Si O Si O O O O Si Si Si O Si Si O O O O O Si O O O Si Si O O Si O O Si Si O Si O O O O O Si O O Si O O O O O Si Si O O O O Si Si O O O O O O Si Si O O O O Si O Si O O O Hf Hf O Hf Hf O Hf Hf O O O O O O O O O Hf Hf Hf O O O O O O O Hf Hf Hf Hf O O O O Hf O O O Hf O O Hf O O O O O Hf O O O O O Hf O O O O Hf O Hf Hf Hf Hf O O O O O Hf Mg O O O W O Mg Mg Mg W O O O Mg O O O O Mg O", "tags": "11111001000011011001110101010110000100111000010100101100000111001011101122211121121121111122211112121112121211111212221211212212111211111211122111111111111111111111", "positions_angstrom": [[6.28, 6.879, 9.766], [7.971, 7.036, 12.91], [0.9, 3.906, 10.724], [3.974, 1.809, 12.824], [7.212, 0.4, 9.948], [4.228, 0.771, 6.184], [3.615, 0.023, 8.539], [10.0, 6.355, 10.249], [8.544, 1.323, 6.3], [1.654, 8.799, 6.805], [7.317, 7.693, 6.282], [6.32, 3.353, 6.337], [6.503, 6.293, 12.796], [7.37, 3.265, 10.037], [10.498, 6.438, 8.726], [6.233, 6.078, 11.229], [8.673, 5.463, 10.456], [3.289, 8.769, 6.636], [4.272, 9.977, 7.154], [6.739, 8.356, 10.252], [9.959, 3.202, 10.394], [6.601, 5.044, 13.778], [1.027, 1.058, 6.016], [5.9, 3.11, 9.38], [3.034, 5.487, 8.202], [5.078, 2.156, 10.409], [7.544, 6.204, 6.924], [9.619, 7.776, 10.95], [8.376, 9.32, 8.165], [5.28, 1.455, 11.876], [8.57, 3.894, 10.858], [3.107, 3.1, 7.311], [0.102, 6.146, 7.146], [7.594, 2.522, 5.752], [7.888, 10.376, 5.885], [1.048, 9.378, 11.976], [9.104, 5.886, 6.617], [1.35, 9.315, 8.346], [3.757, 2.907, 14.057], [9.766, 10.471, 10.095], [0.647, 5.537, 11.043], [2.081, 4.222, 7.846], [1.308, 1.248, 7.621], [0.946, 4.78, 6.838], [2.177, 1.953, 5.238], [1.489, 3.495, 12.162], [8.712, 1.345, 7.945], [6.673, 9.777, 10.984], [7.343, 9.203, 6.885], [6.665, 4.953, 6.344], [6.642, 1.717, 12.644], [1.139, 9.95, 5.758], [5.281, 10.296, 11.59], [3.967, 5.608, 9.505], [8.544, 0.18, 9.069], [5.803, 9.532, 7.276], [6.145, 2.661, 7.815], [0.892, 7.412, 6.496], [7.179, 6.339, 8.503], [8.553, 3.649, 12.455], [1.62, 3.67, 9.305], [0.458, 0.198, 11.178], [2.012, 0.276, 8.733], [4.918, 3.121, 5.5], [3.319, 5.486, 10.91], [10.025, 1.533, 5.656], [1.695, 0.723, 10.256], [8.797, 8.26, 12.252], [5.164, 4.516, 9.274], [3.613, 2.255, 6.011], [4.762, 7.026, 9.282], [0.293, 8.657, 19.678], [2.097, 9.515, 21.913], [9.103, 7.843, 23.044], [0.364, 5.407, 21.435], [0.642, 8.169, 15.408], [9.105, 2.479, 20.794], [0.53, 5.439, 17.579], [9.113, 4.417, 21.941], [3.842, 5.706, 17.465], [5.664, 7.865, 19.337], [7.354, 6.598, 23.172], [5.604, 1.774, 18.827], [7.32, 0.953, 20.625], [5.602, 1.451, 22.618], [9.583, 5.55, 14.845], [7.408, 8.77, 19.746], [7.315, 7.762, 15.564], [2.039, 6.873, 17.683], [9.11, 1.587, 18.865], [3.844, 0.116, 22.451], [7.346, 0.115, 22.462], [5.601, 7.852, 23.037], [3.923, 8.823, 19.788], [3.858, 3.537, 20.405], [9.067, 9.54, 18.085], [2.06, 1.842, 18.864], [3.856, 9.038, 23.754], [0.192, 5.932, 19.441], [9.104, 1.447, 22.634], [0.248, 0.117, 18.678], [1.823, 2.383, 16.942], [3.898, 0.252, 18.739], [3.864, 5.41, 21.434], [3.932, 6.236, 19.422], [2.103, 1.451, 22.616], [5.269, 4.314, 17.567], [2.092, 6.944, 21.237], [9.276, 7.391, 15.333], [3.854, 1.003, 20.632], [9.385, 6.738, 17.308], [5.619, 9.726, 18.254], [2.108, 2.535, 20.839], [5.614, 4.424, 21.931], [9.746, 8.565, 13.55], [0.343, 0.113, 22.461], [5.594, 6.943, 21.231], [3.854, 6.596, 23.174], [9.33, 2.392, 14.599], [0.349, 9.033, 23.762], [7.328, 1.174, 16.867], [7.418, 0.202, 18.673], [7.343, 9.036, 23.762], [5.689, 7.024, 17.388], [2.113, 4.421, 21.932], [0.354, 6.592, 23.18], [7.37, 3.516, 20.36], [7.369, 5.408, 21.433], [0.352, 3.468, 20.44], [4.957, 9.392, 15.474], [3.745, 1.273, 16.951], [5.603, 9.516, 21.902], [5.808, 2.482, 16.869], [2.13, 9.761, 18.343], [8.267, 4.12, 14.457], [9.053, 7.687, 19.243], [5.614, 2.542, 20.82], [2.1, 7.847, 23.042], [3.627, 4.443, 13.861], [7.392, 6.176, 19.398], [0.367, 0.886, 20.617], [9.107, 6.94, 21.236], [9.097, 9.511, 21.916], [2.162, 7.938, 19.385], [0.703, 2.378, 13.576], [2.353, 2.258, 14.808], [3.978, 6.715, 15.664], [2.055, 7.123, 13.296], [5.452, 7.736, 15.416], [0.017, 3.599, 17.102], [7.002, 5.305, 17.671], [3.804, 0.51, 15.102], [8.508, 1.538, 12.874], [1.316, 8.633, 13.712], [5.514, 7.384, 13.582], [7.892, 9.61, 12.115], [10.371, 1.094, 12.375], [9.146, 2.143, 16.714], [7.524, 3.812, 16.363], [2.51, 9.789, 14.27], [0.398, 0.998, 16.839], [4.957, 2.371, 15.05], [2.522, 5.28, 12.552], [2.381, 4.373, 17.21]]}, "structure_after_r2SCAN": {"cell_angstrom": [10.5, 10.5, 29.0], "elements": "Si O Si O O O O Si Si Si O Si Si O O O O O Si O O O Si Si O O Si O O Si Si O Si O O O O O Si O O Si O O O O O Si Si O O O O Si Si O O O O O O Si Si O O O O Si O Si O O O Hf Hf O Hf Hf O Hf Hf O O O O O O O O O Hf Hf Hf O O O O O O O Hf Hf Hf Hf O O O O Hf O O O Hf O O Hf O O O O O Hf O O O O O Hf O O O O Hf O Hf Hf Hf Hf O O O O O Hf Mg O O O W O Mg Mg Mg W O O O Mg O O O O Mg O", "tags": "11111001000011011001110101010110000100111000010100101100000111001011101122211121121121111122211112121112121211111212221211212212111211111211122111111111111111111111", "positions_angstrom": [[6.288, 6.855, 9.771], [8.046, 7.005, 12.888], [0.892, 3.894, 10.706], [3.947, 1.779, 12.722], [7.209, 0.383, 9.943], [4.228, 0.771, 6.184], [3.615, 0.023, 8.539], [10.001, 6.352, 10.24], [8.544, 1.323, 6.3], [1.654, 8.799, 6.805], [7.317, 7.693, 6.282], [6.32, 3.353, 6.337], [6.562, 6.277, 12.774], [7.364, 3.252, 10.014], [10.498, 6.438, 8.726], [6.275, 6.026, 11.22], [8.676, 5.456, 10.426], [3.289, 8.769, 6.636], [4.272, 9.977, 7.154], [6.763, 8.322, 10.266], [9.952, 3.192, 10.375], [6.661, 5.092, 13.837], [1.027, 1.058, 6.016], [5.896, 3.115, 9.361], [3.034, 5.487, 8.202], [5.059, 2.141, 10.347], [7.544, 6.204, 6.924], [9.621, 7.779, 10.915], [8.376, 9.32, 8.165], [5.265, 1.425, 11.798], [8.563, 3.891, 10.822], [3.107, 3.1, 7.311], [0.102, 6.146, 7.146], [7.594, 2.522, 5.752], [7.888, 10.376, 5.885], [1.074, 9.346, 11.898], [9.104, 5.886, 6.617], [1.35, 9.315, 8.346], [3.749, 2.898, 13.94], [9.768, 10.454, 10.077], [0.632, 5.521, 11.048], [2.081, 4.222, 7.846], [1.308, 1.248, 7.621], [0.946, 4.78, 6.838], [2.177, 1.953, 5.238], [1.481, 3.475, 12.139], [8.712, 1.345, 7.945], [6.663, 9.754, 10.967], [7.343, 9.203, 6.885], [6.665, 4.953, 6.344], [6.62, 1.689, 12.575], [1.139, 9.95, 5.758], [5.254, 10.269, 11.534], [3.969, 5.607, 9.499], [8.544, 0.18, 9.069], [5.803, 9.532, 7.276], [6.145, 2.661, 7.815], [0.892, 7.412, 6.496], [7.179, 6.339, 8.503], [8.517, 3.644, 12.414], [1.608, 3.661, 9.29], [0.469, 0.173, 11.144], [2.012, 0.276, 8.733], [4.918, 3.121, 5.5], [3.303, 5.451, 10.887], [10.025, 1.533, 5.656], [1.693, 0.75, 10.243], [8.807, 8.268, 12.212], [5.176, 4.529, 9.264], [3.613, 2.255, 6.011], [4.764, 7.027, 9.314], [0.326, 8.493, 19.462], [2.137, 9.317, 21.683], [9.143, 7.646, 22.813], [0.404, 5.209, 21.205], [0.649, 8.141, 15.336], [9.144, 2.289, 20.574], [0.541, 5.321, 17.314], [9.152, 4.219, 21.71], [3.853, 5.591, 17.203], [5.689, 7.707, 19.135], [7.393, 6.4, 22.941], [5.644, 1.603, 18.632], [7.361, 0.764, 20.402], [5.641, 1.253, 22.388], [9.686, 5.509, 14.796], [7.438, 8.612, 19.527], [7.35, 7.816, 15.467], [2.06, 6.737, 17.456], [9.142, 1.427, 18.641], [3.884, -0.082, 22.22], [7.385, -0.083, 22.232], [5.64, 7.654, 22.807], [3.947, 8.662, 19.582], [3.898, 3.346, 20.188], [9.099, 9.39, 17.852], [2.106, 1.658, 18.665], [3.895, 8.84, 23.523], [0.259, 5.74, 19.205], [9.143, 1.249, 22.403], [0.287, -0.054, 18.44], [1.85, 2.265, 16.773], [3.92, 0.084, 18.518], [3.904, 5.212, 21.203], [3.955, 6.069, 19.185], [2.142, 1.253, 22.385], [5.264, 4.18, 17.371], [2.132, 6.747, 21.006], [9.287, 7.372, 15.225], [3.893, 0.815, 20.415], [9.387, 6.644, 17.155], [5.644, 9.559, 18.041], [2.148, 2.345, 20.63], [5.654, 4.226, 21.7], [9.771, 8.599, 13.487], [0.382, -0.085, 22.23], [5.634, 6.746, 21.001], [3.893, 6.398, 22.944], [9.346, 2.344, 14.503], [0.389, 8.835, 23.532], [7.344, 1.033, 16.647], [7.444, 0.04, 18.438], [7.383, 8.838, 23.532], [5.735, 6.887, 17.195], [2.152, 4.223, 21.702], [0.394, 6.395, 22.95], [7.407, 3.328, 20.133], [7.408, 5.21, 21.203], [0.391, 3.273, 20.23], [5.009, 9.407, 15.312], [3.8, 1.159, 16.758], [5.642, 9.318, 21.671], [5.818, 2.355, 16.705], [2.165, 9.588, 18.113], [8.34, 4.096, 14.41], [9.082, 7.536, 19.047], [5.654, 2.353, 20.609], [2.139, 7.649, 22.812], [3.636, 4.44, 13.792], [7.424, 6.001, 19.203], [0.399, 0.694, 20.39], [9.146, 6.742, 21.005], [9.137, 9.313, 21.686], [2.191, 7.766, 19.166], [0.694, 2.329, 13.516], [2.362, 2.232, 14.681], [3.996, 6.75, 15.5], [2.074, 7.117, 13.221], [5.495, 7.748, 15.285], [0.053, 3.459, 16.936], [6.987, 5.167, 17.494], [3.872, 0.481, 14.877], [8.488, 1.498, 12.817], [1.327, 8.62, 13.646], [5.573, 7.417, 13.452], [7.866, 9.593, 12.114], [10.362, 1.048, 12.341], [9.17, 2.015, 16.564], [7.57, 3.686, 16.26], [2.516, 9.788, 14.182], [0.434, 0.865, 16.622], [4.97, 2.355, 14.895], [2.496, 5.285, 12.521], [2.399, 4.253, 16.969]]}, "run_times": ["melt and quench of 2 cells with the learned potential PET-MAD, 64 runs (164 atoms): 1,999 to 5,488 s each on 4 vCPUs (AMD EPYC, Intel Xeon).", "r²SCAN relaxation, 128 runs (164 atoms): 104 to 896 s each on 16 vCPUs (AMD EPYC, Intel Xeon).", "HSE06 single point, 4 runs (164 atoms): 408 to 715 s each on 16 vCPUs (AMD EPYC, Intel Xeon)."]}